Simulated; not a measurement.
{"material": "amorphous SiO₂/largely crystalline HfO₂ with an oxide layer of 75% Po and 25% Dy", "family": "dipole layers between amorphous silica and largely crystalline hafnia", "design": {"dopant": "Dy", "codopant": "Po", "share": 75}, "added_cations_1e14_per_cm2": {"Dy": 1.81, "Po": 5.44}, "method": "Learned potentials made this structure. NEP89 quenched the two films, and PET-MAD relaxed them, and then, with every mass set to 25 u, melted the middle of the stack at 5000 K, held it at 3200 K for 4.5 ps, cooled it to 1400 K in 9 ps and then to 100 K, and relaxed it. r²SCAN in our DFT code at 500 eV (PAW, Γ point, dipole correction) then relaxed it for up to 12 steps, towards 0.12 eV/Å. Atoms tagged 0 stayed where the potentials put them, and those tagged 2 moved as one body. The undoped stacks' and crystalline oxides' values were calculated beforehand in our DFT code, with the same PAW files. A threshold shift is the vacuum step of a blank, which is the same stack with a layer of HfO₂, less this stack's. The learned potential is poor for open 4f shells, so it melted Y in place of Dy, and only the DFT relaxation tells the two apart. There Dy is trivalent, with its 4f electrons held in the core, so their levels are left out of the gap.", "check_against_measurements": "This method missed its check: for six elements, differences between mean shifts were 0.32 V off, where 0.25 was allowed and predicting no change gives 0.44. That supports a large change's direction, and not its size. The other quantities are unchecked. Measured with Dy alone, in other stacks: about −0.25 V from a 1 nm cap, of which an unknown share reached the interface (Van Elshocht et al., Journal of Vacuum Science and Technology B 27, 209, 2009). No measured shift was compared for Po.", "limits": "There is no silicon channel, gate metal or fixed charge, and the layer was put at the interface by hand. The potentials have no explicit long-range electrostatics. PET-MAD's energies favour large dipoles more than r²SCAN's do, so it probably exaggerates differences between layers. The slab's free faces can set its gap. The melt's height is fixed by an assumed volume for each oxide, which the added thickness mostly repeats.", "note": "This is one small glass. Its step scatters from glass to glass by 0.6 to 1.2 V, depending on the layer, so only the mean of many is a prediction. A state's shares are as our DFT code divides it among the atoms, and another division would give other shares.", "caution": "Some of these results are doubtful; see the notes after them.", "zero_of_the_shifts": "The blank only adds HfO₂ to HfO₂, which should shift nothing, yet its vacuum step lies 0.26 ± 0.05 V from that of the stack with no layer, for an unknown cause. So the zero of these shifts is unsure by about that much, and those from the blank were mostly more negative than the measured ones.", "threshold_shift_of_all_cells_V": {"mean": -0.756, "standard_error": 0.068, "cells": 127, "mean_from_the_stack_with_no_layer": -0.495}, "r2SCAN": {"vacuum_step_hafnia_less_silica_eV": -1.302, "slab_gap_eV": 2.929, "highest_filled_state_shares": {"O": 0.94, "Si": 0.0, "Hf": 0.06, "Po": 0.0, "Dy": 0.0}, "lowest_empty_state_shares": {"O": 0.46, "Si": 0.0, "Hf": 0.02, "Po": 0.51, "Dy": 0.01}, "threshold_shift_V": -1.084, "largest_force_left_eV_per_angstrom": 0.285, "dopants": {"Dy": {"effective_coordination_number": 4.59, "oxygen_bond_angstrom": 2.205, "share_of_its_oxygens_on_Si": 0.5, "share_of_its_oxygens_on_Hf": 0.2}, "Po": {"effective_coordination_number": 3.15, "oxygen_bond_angstrom": 2.033, "share_of_its_oxygens_on_Si": 0.11, "share_of_its_oxygens_on_Hf": 0.67}}, "Si_O_Si_bridges": 45, "oxygens_on_one_Si": 6, "O_O_bonds": 0}, "structure_from_the_learned_potentials": {"cell_angstrom": [10.5, 10.5, 30.0], "elements": "O Si Si Si O O O Si O O O Si Si O Si O Si Si Si O Si O O Si O O O Si Si O O O O O Si O O Si O O Si O O O O Si O O Si O O O O Si O Si O O O Si Si O O Si O O O O O O O O Hf O O Hf O O O O Hf O O Hf Hf O Hf O O O Hf O Hf O O O O O Hf O Hf O O O Hf O O Hf O O Hf Hf O O Hf O O O O Hf Hf O O O O Hf O Hf O O Hf O O O Hf O O O Hf O Hf O O Hf Po O O Po O O O O Po O O Dy O O Po O O O Po O O Po Dy", "tags": "11100011111001000110111001011001110001011000001100101011000001110010000121212211121221122211111221212111221211112122221122111122221211222222112111111111111111111111111", "positions_angstrom": [[2.244, 3.568, 11.737], [0.819, 4.306, 11.659], [6.431, 7.279, 9.373], [1.159, 3.825, 6.206], [6.919, 7.622, 6.222], [6.469, 1.469, 6.443], [0.041, 4.326, 10.227], [10.344, 1.489, 12.3], [10.015, 9.282, 12.344], [7.757, 9.963, 11.144], [4.06, 9.546, 11.649], [8.874, 3.632, 6.531], [10.361, 4.846, 8.707], [4.762, 10.184, 19.764], [3.841, 4.795, 6.01], [1.033, 4.197, 7.793], [7.846, 0.888, 7.12], [7.215, 0.723, 10.232], [4.147, 0.033, 10.314], [4.77, 3.497, 5.611], [7.045, 6.527, 12.034], [10.31, 1.025, 10.679], [1.707, 8.36, 13.207], [8.081, 8.376, 7.105], [1.217, 0.791, 8.443], [7.042, 5.157, 12.86], [1.856, 8.238, 7.623], [2.192, 6.763, 13.002], [0.59, 10.439, 9.691], [8.982, 2.022, 6.825], [10.392, 9.069, 9.075], [8.326, 7.491, 12.149], [5.24, 8.082, 10.102], [5.184, 7.472, 14.994], [2.26, 1.358, 7.34], [3.602, 4.779, 7.609], [3.718, 9.927, 8.833], [8.406, 9.111, 12.357], [2.317, 4.683, 5.417], [7.444, 2.149, 10.904], [3.667, 2.936, 11.343], [7.567, 8.204, 8.665], [1.594, 2.268, 6.191], [10.159, 4.002, 5.58], [4.715, 6.122, 5.688], [6.066, 3.047, 6.494], [1.021, 5.775, 12.335], [5.642, 0.492, 10.059], [0.318, 7.854, 8.099], [0.245, 6.421, 8.873], [1.608, 9.709, 10.773], [8.157, 9.908, 6.564], [10.032, 4.892, 16.865], [4.162, 3.597, 8.551], [7.806, 9.394, 13.828], [4.56, 8.001, 11.563], [7.372, 3.883, 5.97], [3.384, 2.216, 8.152], [7.768, 0.681, 8.706], [3.17, 9.232, 7.457], [5.41, 7.195, 6.698], [4.165, 3.873, 10.115], [6.979, 6.188, 10.426], [1.096, 9.581, 12.319], [5.585, 6.609, 8.213], [2.811, 0.039, 6.564], [3.418, 1.41, 10.86], [9.612, 7.793, 6.978], [8.996, 4.578, 7.854], [4.389, 8.449, 6.766], [5.712, 3.369, 8.066], [3.336, 6.959, 11.828], [4.22, 0.076, 24.154], [1.135, 0.63, 12.926], [5.692, 0.077, 22.769], [3.042, 0.28, 20.465], [2.927, 8.833, 24.526], [8.212, 7.075, 22.575], [7.156, 10.498, 18.916], [7.159, 8.781, 20.911], [0.343, 1.744, 19.099], [8.215, 3.576, 22.576], [6.738, 1.932, 17.234], [4.22, 3.576, 24.157], [6.804, 5.329, 23.06], [4.912, 7.288, 19.842], [8.814, 6.606, 17.15], [5.687, 7.077, 22.767], [0.121, 1.826, 24.577], [0.12, 8.828, 24.579], [5.823, 1.604, 19.116], [9.88, 7.212, 18.654], [8.264, 3.548, 20.428], [7.015, 1.681, 20.909], [9.419, 5.161, 20.424], [2.966, 0.077, 22.568], [5.368, 8.825, 24.582], [3.551, 3.196, 15.308], [9.472, 3.576, 24.157], [5.782, 7.477, 12.485], [1.553, 5.331, 23.055], [1.662, 1.86, 20.89], [9.086, 2.904, 18.537], [9.843, 7.054, 15.413], [1.557, 1.828, 23.054], [0.436, 7.08, 22.764], [4.066, 4.992, 19.787], [6.807, 1.826, 23.062], [4.179, 2.091, 20.36], [9.56, 1.859, 20.683], [6.042, 8.795, 19.128], [8.628, 6.976, 20.457], [5.692, 3.577, 22.77], [4.704, 5.744, 17.212], [1.556, 8.829, 23.052], [0.441, 0.078, 22.763], [0.118, 5.328, 24.579], [5.365, 5.328, 24.583], [0.824, 2.295, 16.839], [2.849, 3.626, 20.49], [9.47, 7.077, 24.156], [8.218, 0.07, 22.576], [1.847, 5.377, 21.009], [2.722, 6.159, 14.393], [0.679, 9.096, 16.934], [8.509, 0.011, 20.453], [2.964, 3.579, 22.573], [9.474, 0.074, 24.156], [8.178, 5.329, 24.53], [8.181, 1.829, 24.531], [0.656, 8.857, 19.007], [2.924, 5.333, 24.526], [8.161, 8.606, 16.567], [4.92, 0.401, 15.042], [6.805, 8.827, 23.06], [2.96, 7.086, 22.57], [0.439, 3.579, 22.764], [2.928, 1.83, 24.525], [4.217, 7.079, 24.155], [5.368, 1.826, 24.582], [3.014, 6.92, 20.366], [5.124, 8.741, 17.297], [8.178, 8.826, 24.533], [5.876, 5.475, 19.005], [3.778, 7.328, 16.397], [7.431, 5.016, 17.211], [6.6, 3.202, 14.672], [4.999, 4.337, 14.266], [1.533, 3.587, 18.919], [2.063, 8.845, 20.833], [9.742, 8.759, 20.621], [4.176, 1.648, 17.779], [8.18, 3.147, 16.683], [6.951, 5.453, 20.882], [4.742, 3.117, 12.57], [7.791, 3.03, 12.719], [1.816, 0.2, 18.907], [6.484, 3.566, 19.265], [3.416, 1.231, 16.019], [10.364, 3.191, 12.431], [9.025, 1.299, 13.166], [9.823, 0.043, 18.843], [9.862, 9.048, 15.417], [7.317, 7.062, 18.745], [2.168, 7.414, 18.677], [1.411, 4.208, 16.958], [6.3, 9.276, 15.372]]}, "structure_after_r2SCAN": {"cell_angstrom": [10.5, 10.5, 30.0], "elements": "O Si Si Si O O O Si O O O Si Si O Si O Si Si Si O Si O O Si O O O Si Si O O O O O Si O O Si O O Si O O O O Si O O Si O O O O Si O Si O O O Si Si O O Si O O O O O O O O Hf O O Hf O O O O Hf O O Hf Hf O Hf O O O Hf O Hf O O O O O Hf O Hf O O O Hf O O Hf O O Hf Hf O O Hf O O O O Hf Hf O O O O Hf O Hf O O Hf O O O Hf O O O Hf O Hf O O Hf Po O O Po O O O O Po O O Dy O O Po O O O Po O O Po Dy", "tags": "11100011111001000110111001011001110001011000001100101011000001110010000121212211121221122211111221212111221211112122221122111122221211222222112111111111111111111111111", "positions_angstrom": [[2.215, 3.485, 11.675], [0.806, 4.24, 11.605], [6.438, 7.268, 9.364], [1.159, 3.825, 6.206], [6.919, 7.622, 6.222], [6.469, 1.469, 6.443], [-0.012, 4.261, 10.202], [10.369, 1.44, 12.324], [10.071, 9.228, 12.326], [7.846, 9.948, 11.075], [4.048, 9.477, 11.667], [8.874, 3.632, 6.531], [10.361, 4.846, 8.707], [4.682, 9.614, 19.404], [3.841, 4.795, 6.01], [1.033, 4.197, 7.793], [7.846, 0.888, 7.12], [7.221, 0.699, 10.221], [4.151, -0.029, 10.324], [4.77, 3.497, 5.611], [7.13, 6.496, 11.996], [10.353, 0.997, 10.703], [1.744, 8.264, 13.149], [8.081, 8.376, 7.105], [1.217, 0.791, 8.443], [7.185, 5.166, 12.855], [1.856, 8.238, 7.623], [2.187, 6.655, 12.931], [0.611, 10.427, 9.686], [8.982, 2.022, 6.825], [10.392, 9.069, 9.075], [8.422, 7.451, 11.98], [5.253, 8.049, 10.125], [5.023, 6.803, 14.743], [2.26, 1.358, 7.34], [3.602, 4.779, 7.609], [3.718, 9.927, 8.833], [8.468, 9.059, 12.255], [2.317, 4.683, 5.417], [7.432, 2.13, 10.879], [3.652, 2.869, 11.305], [7.567, 8.204, 8.665], [1.594, 2.268, 6.191], [10.159, 4.002, 5.58], [4.715, 6.122, 5.688], [6.066, 3.047, 6.494], [1.035, 5.746, 12.167], [5.66, 0.394, 10.116], [0.318, 7.854, 8.099], [0.245, 6.421, 8.873], [1.643, 9.673, 10.747], [8.157, 9.908, 6.564], [9.926, 4.356, 16.539], [4.162, 3.597, 8.551], [7.846, 9.267, 13.723], [4.609, 7.954, 11.593], [7.372, 3.883, 5.97], [3.384, 2.216, 8.152], [7.768, 0.681, 8.706], [3.17, 9.232, 7.457], [5.41, 7.195, 6.698], [4.158, 3.849, 10.116], [6.938, 6.147, 10.41], [1.147, 9.524, 12.293], [5.585, 6.609, 8.213], [2.811, 0.039, 6.564], [3.411, 1.344, 10.83], [9.612, 7.793, 6.978], [8.996, 4.578, 7.854], [4.389, 8.449, 6.766], [5.712, 3.369, 8.066], [3.452, 6.854, 11.892], [4.137, -0.492, 23.824], [1.167, 0.56, 12.94], [5.61, -0.49, 22.44], [2.976, -0.283, 20.139], [2.845, 8.266, 24.197], [8.13, 6.508, 22.245], [7.093, 9.944, 18.589], [7.077, 8.209, 20.573], [0.256, 1.165, 18.786], [8.133, 3.009, 22.246], [6.594, 1.365, 16.889], [4.138, 3.009, 23.827], [6.722, 4.762, 22.731], [4.823, 6.726, 19.447], [8.71, 6.05, 16.829], [5.605, 6.51, 22.437], [0.038, 1.258, 24.248], [0.038, 8.26, 24.25], [5.73, 1.026, 18.79], [9.778, 6.665, 18.319], [8.175, 2.978, 20.108], [6.939, 1.113, 20.576], [9.325, 4.599, 20.085], [2.884, -0.49, 22.239], [5.285, 8.258, 24.252], [3.448, 2.693, 15.14], [9.39, 3.009, 23.828], [5.915, 7.553, 12.504], [1.471, 4.763, 22.725], [1.585, 1.295, 20.551], [8.99, 2.34, 18.225], [9.704, 6.594, 15.076], [1.475, 1.261, 22.724], [0.354, 6.512, 22.434], [3.985, 4.423, 19.456], [6.725, 1.259, 22.732], [4.099, 1.515, 20.046], [9.486, 1.281, 20.372], [5.994, 8.237, 18.778], [8.54, 6.412, 20.14], [5.61, 3.01, 22.44], [4.526, 5.103, 16.826], [1.474, 8.262, 22.723], [0.359, -0.489, 22.434], [0.036, 4.76, 24.25], [5.283, 4.76, 24.253], [0.731, 1.768, 16.499], [2.768, 3.054, 20.172], [9.387, 6.51, 23.827], [8.136, -0.497, 22.247], [1.771, 4.8, 20.68], [2.525, 5.925, 14.316], [0.658, 8.48, 16.649], [8.427, -0.555, 20.135], [2.882, 3.012, 22.243], [9.392, -0.493, 23.826], [8.096, 4.762, 24.201], [8.098, 1.262, 24.202], [0.595, 8.278, 18.716], [2.842, 4.765, 24.196], [7.996, 8.06, 16.277], [4.695, -0.259, 14.786], [6.723, 8.26, 22.73], [2.878, 6.519, 22.241], [0.357, 3.012, 22.435], [2.846, 1.262, 24.196], [4.134, 6.511, 23.825], [5.286, 1.259, 24.253], [2.948, 6.334, 20.057], [5.102, 8.182, 16.95], [8.096, 8.259, 24.203], [5.803, 4.897, 18.689], [3.65, 6.818, 16.196], [7.31, 4.464, 16.927], [6.521, 2.972, 14.548], [4.834, 4.029, 14.36], [1.425, 3.041, 18.603], [1.994, 8.27, 20.491], [9.667, 8.192, 20.312], [4.042, 1.088, 17.472], [8.04, 2.576, 16.4], [6.858, 4.895, 20.539], [4.706, 3.032, 12.527], [7.788, 3.024, 12.678], [1.74, -0.368, 18.585], [6.4, 2.989, 18.949], [3.253, 0.676, 15.744], [10.389, 3.145, 12.441], [9.037, 1.272, 13.173], [9.74, -0.532, 18.509], [9.736, 8.574, 15.258], [7.236, 6.494, 18.42], [2.069, 6.782, 18.369], [1.285, 3.667, 16.689], [6.15, 8.656, 14.943]]}, "notes_on_the_results": {"known_limit": "Where our DFT code holds a lanthanide's 4f shell in the core, it uses pslibrary's PAW files with an added f projector. That projector was set by agreement with VASP, so a repeat in VASP isn't wholly independent. "}, "run_times": ["melt and quench of 2 cells with the learned potential PET-MAD, 64 runs (167 atoms): 2,096 to 4,806 s each on 4 vCPUs (AMD EPYC, Intel Xeon).", "r²SCAN relaxation in our DFT code, 128 runs (167 atoms): 538 to 2,374 s each on 16 vCPUs (AMD EPYC, Intel Xeon).", "HSE06 single point in our DFT code, 4 runs (167 atoms): 766 to 1,958 s each on 16 vCPUs (AMD EPYC, Intel Xeon)."]}